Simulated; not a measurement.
{"formula": "Pr3Pt2", "space_group": "R-3", "property": "electric field gradients and quadrupole couplings", "method": {"name": "r²SCAN", "program": "our DFT code", "known_error": "These runs use's own PAW data, which differ from the ground state's."}, "notes": ["The gradients are for atoms at rest. Vzz is the tensor's principal value of largest size. A site's number counts its element's sites in the structure's order.", "Spin–orbit coupling is left out, which can move the gradients at and beside Pt. In our tests it moved some heavy elements' by next to nothing, and Bi's in Bi₂Se₃ by over half.", "We haven't compared a gradient at Pt with measurement, so the known error doesn't cover it.", "In our tests on five metals of lanthanides with 4f in the core, each relaxed in both codes, our DFT code's and VASP's gradients at atoms other than the lanthanide and Pt differed by up to a quarter, and small ones and their asymmetries by more.", "The remaining notes are on the crystal's structure and ground state.", "Pr is calculated as trivalent, with its 4f electrons held in the core, so their moment and levels are left out. Its PAW file is pslibrary's, regenerated with an added f projector that was set by agreement with VASP.", "The ground state's values with spin–orbit coupling are our DFT code's without it, plus the changes that VASP finds in r²SCAN, since our DFT code can't add it with our PAW files that hold 4f electrons in the core."], "structure": {"cell": {"a": 9.056, "c": 17.221}, "sites": [["Pr", "3a", 0, 0, 0], ["Pr", "6c", 0, 0, 0.1994], ["Pr", "18f", 0.0127, 0.2589, 0.5919], ["Pt", "18f", 0.018, 0.6126, 0.5703]], "relaxed_in": "r²SCAN", "starting_structure": "a calculated one from the Materials Project"}, "values": {"sites": {"Pr1": {"Vzz_1e21_V_per_m2": null}, "Pr2": {"Vzz_1e21_V_per_m2": null}, "Pr3": {"Vzz_1e21_V_per_m2": null}, "Pt": {"Vzz_1e21_V_per_m2": -18.2, "asymmetry": 0.27, "Vzz_axis": "at 69° to its shortest bond (to Pr)"}}}, "ground_state": {"method": "r²SCAN", "program": "our DFT code", "energy_above_hull_meV_per_atom": 9, "magnetic_order_without_4f_moments": "none"}, "notes_on_the_results": {"notes": ["In 10²¹ V/m², Vzz comes out as +6.63 (asymmetry 0.00) at Pr1, +7.07 (asymmetry 0.00) at Pr2 and +5.78 (asymmetry 0.78) at Pr3. That isn't given as a value, since the 4f electrons are frozen as a round shell, which leaves out their own gradient.", "By Löwdin's projections in our DFT code, Pt's d orbitals hold 9.04 electrons, and dxy + dx²−y² − (dxz + dyz)/2 − dz² is −0.01, with z along the axis of Vzz. These counts move charge from anions to cations, so they compare only between sites with like neighbours, and to about 0.03 electron. A positive imbalance makes Vzz more positive, but uneven p orbitals, which aren't counted, often outweigh it.", "The gradient at Pt is what is left of large parts that cancel."]}, "run_times": {"this_property": ["Our DFT code, r²SCAN single point with electric field gradients (15 atoms, 8×8×8 k-mesh): 2.0 min on 4 vCPUs (Intel Xeon).", "Our DFT code, r²SCAN single point with electric field gradients on a coarser k-mesh as a check (15 atoms, 324 k-points): 88 s on 4 vCPUs (Intel Xeon).", "Our DFT code, r²SCAN single point (15 atoms, 324 k-points): 40 s on 16 vCPUs (AMD EPYC).", "Together these used 25 vCPU-minutes."]}}